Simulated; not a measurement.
{"material": "amorphous SiO₂/largely crystalline HfO₂ with an oxide layer of 75% Al and 25% Hg", "family": "dipole layers between amorphous silica and largely crystalline hafnia", "design": {"dopant": "Al", "codopant": "Hg", "share": 25}, "added_cations_1e14_per_cm2": {"Al": 5.44, "Hg": 1.81}, "method": "Learned potentials made this structure. NEP89 quenched the two films, and PET-MAD relaxed them, and then, with every mass set to 25 u, melted the middle of the stack at 5000 K, held it at 3200 K for 4.5 ps, cooled it to 1400 K in 9 ps and then to 100 K, and relaxed it. r²SCAN at 500 eV (PAW, Γ point, dipole correction) then relaxed it for up to 12 steps, towards 0.12 eV/Å. Atoms tagged 0 stayed where the potentials put them, and those tagged 2 moved as one body. The undoped stacks' and crystalline oxides' values were calculated beforehand in the DFT code, with the same PAW files. A threshold shift is the vacuum step of a blank, which is the same stack with a layer of HfO₂, less this stack's.", "check_against_measurements": "This method missed its check: for six elements, differences between mean shifts were 0.32 V off, where 0.25 was allowed and predicting no change gives 0.44. That supports a large change's direction, and not its size. The other quantities are unchecked. Measured with Al alone, in other stacks: +40 mV for each 10¹⁴/cm² (Suarez-Segovia et al., IEEE Electron Device Letters), and +0.12 V for 0.56 nm of its oxide (Zheng et al., IEEE Transactions on Electron Devices, 2022). No measured shift was compared for Hg.", "limits": "There is no silicon channel, gate metal or fixed charge, and the layer was put at the interface by hand. The potentials have no explicit long-range electrostatics. PET-MAD's energies favour large dipoles more than r²SCAN's do, so it probably exaggerates differences between layers. The slab's free faces can set its gap. The melt's height is fixed by an assumed volume for each oxide, which the added thickness mostly repeats.", "note": "This is one small glass. Its step scatters from glass to glass by 0.6 to 1.2 V, depending on the layer, so only the mean of many is a prediction. A state's shares are as the DFT code divides it among the atoms, and another division would give other shares.", "zero_of_the_shifts": "The blank only adds HfO₂ to HfO₂, which should shift nothing, yet its vacuum step lies 0.26 ± 0.05 V from that of the stack with no layer, for an unknown cause. So the zero of these shifts is unsure by about that much, and those from the blank were mostly more negative than the measured ones.", "threshold_shift_of_all_cells_V": {"mean": -0.363, "standard_error": 0.088, "cells": 101, "mean_from_the_stack_with_no_layer": -0.082}, "left_out_of_the_mean_because": "the gap was under 0.2 eV", "r2SCAN": {"vacuum_step_hafnia_less_silica_eV": -1.734, "slab_gap_eV": 0.077, "highest_filled_state_shares": {"O": 0.76, "Si": 0.01, "Hf": 0.03, "Al": 0.0, "Hg": 0.2}, "lowest_empty_state_shares": {"O": 0.82, "Si": 0.0, "Hf": 0.03, "Al": 0.0, "Hg": 0.15}, "threshold_shift_V": 0.966, "largest_force_left_eV_per_angstrom": 0.096, "dopants": {"Al": {"effective_coordination_number": 4.08, "oxygen_bond_angstrom": 1.766, "share_of_its_oxygens_on_Si": 0.4, "share_of_its_oxygens_on_Hf": 0.55}, "Hg": {"effective_coordination_number": 1.22, "oxygen_bond_angstrom": 2.137, "share_of_its_oxygens_on_Si": 0.67, "share_of_its_oxygens_on_Hf": 0.33}}, "Si_O_Si_bridges": 44, "oxygens_on_one_Si": 8, "O_O_bonds": 0}, "structure_from_the_learned_potentials": {"cell_angstrom": [10.5, 10.5, 29.0], "elements": "O Si Si O O Si Si O O Si O O O O O O Si Si O O O O O Si O O O O O Si O O Si Si Si O O O O O Si O Si O O Si O Si O O O O O O Si Si Si O Si O Si O O O O O Si Si Si O O O O O Hf O O O O O Hf O Hf O Hf O O O O Hf O O O O O Hf O Hf Hf O Hf O O Hf Hf O O O O Hf O O Hf O O Hf Hf O Hf Hf O Hf Hf O O O Hf O O O O Hf O Hf O O Hf Hf O O O O O O Al Al Al O O O Al Hg O Al Al O O O Hg O O O O", "tags": "1000100101101101111100110000111110100111001011001001100111001011001001112222122121212212112222211222212112121122122112121111112121122112221111111111111111111111111", "positions_angstrom": [[3.959, 3.537, 13.018], [0.858, 0.258, 6.738], [0.683, 7.931, 6.39], [0.767, 7.976, 8.02], [4.799, 6.014, 13.256], [5.648, 7.048, 6.644], [1.409, 3.101, 6.803], [2.566, 6.866, 12.075], [6.904, 7.275, 5.592], [3.648, 2.242, 12.141], [3.129, 1.107, 13.172], [8.52, 2.298, 8.265], [4.854, 1.636, 11.243], [6.446, 10.064, 11.929], [2.857, 6.079, 8.109], [4.787, 1.599, 16.184], [1.354, 7.687, 11.397], [6.32, 1.153, 11.698], [7.671, 7.761, 11.092], [1.988, 8.422, 10.078], [10.346, 3.455, 6.544], [1.143, 9.414, 5.856], [1.862, 5.539, 14.783], [10.479, 10.022, 11.984], [4.306, 6.373, 5.988], [8.108, 4.556, 7.044], [7.948, 8.412, 7.676], [8.141, 2.042, 5.792], [0.575, 0.851, 12.763], [8.009, 2.839, 9.724], [10.392, 7.066, 10.871], [3.889, 3.825, 9.159], [4.196, 6.701, 11.957], [8.178, 8.204, 6.056], [6.358, 8.707, 11.092], [1.36, 10.481, 8.26], [1.685, 6.778, 5.862], [1.986, 4.854, 10.193], [6.213, 9.331, 9.613], [0.966, 8.819, 12.479], [8.206, 0.493, 6.346], [6.148, 6.028, 7.792], [9.423, 4.125, 12.105], [6.993, 0.261, 7.44], [0.396, 4.456, 12.791], [1.705, 1.103, 13.921], [1.627, 2.932, 8.39], [8.802, 3.104, 6.869], [10.447, 9.901, 10.291], [5.395, 8.51, 7.374], [6.852, 3.969, 9.295], [9.281, 3.416, 10.61], [4.412, 6.07, 10.448], [9.749, 0.4, 6.86], [2.838, 5.842, 6.515], [2.411, 3.326, 9.729], [8.807, 6.644, 10.755], [8.625, 5.524, 11.904], [6.639, 9.308, 8.109], [1.596, 1.596, 6.17], [0.862, 4.372, 14.352], [2.412, 4.269, 6.23], [5.039, 8.07, 11.734], [7.353, 1.639, 10.549], [9.667, 7.594, 5.866], [8.064, 9.692, 5.351], [3.385, 5.365, 9.462], [0.899, 9.18, 9.111], [7.376, 5.182, 8.361], [8.434, 6.06, 9.264], [8.758, 3.226, 13.204], [2.447, 2.367, 10.999], [4.486, 6.512, 21.838], [4.156, 8.261, 23.649], [3.007, 10.012, 23.223], [6.965, 4.762, 23.602], [8.358, 4.771, 19.786], [9.409, 8.265, 23.646], [7.007, 10.015, 21.643], [8.365, 1.154, 19.544], [0.344, 1.262, 22.116], [8.61, 6.495, 17.954], [5.6, 4.761, 22.124], [8.297, 8.244, 19.822], [3.01, 3.011, 23.22], [1.712, 4.767, 23.599], [4.191, 5.074, 15.913], [7.013, 6.506, 21.641], [6.324, 3.983, 17.653], [7.206, 9.996, 19.512], [4.483, 3.012, 21.83], [4.482, 10.014, 21.838], [9.735, 6.515, 21.833], [1.711, 1.262, 23.589], [9.408, 4.767, 23.649], [1.803, 10.076, 19.461], [0.849, 9.336, 17.672], [8.263, 6.512, 23.226], [5.598, 1.264, 22.128], [9.406, 1.258, 23.644], [8.262, 3.013, 23.231], [6.206, 3.759, 14.834], [1.758, 3.016, 21.636], [2.129, 2.954, 19.524], [4.585, 4.86, 18.179], [7.014, 3.012, 21.645], [0.703, 1.249, 19.942], [9.734, 3.016, 21.841], [0.585, 6.522, 18.016], [8.71, 1.187, 17.353], [9.728, 10.012, 21.828], [6.967, 8.262, 23.595], [9.844, 4.834, 18.356], [1.758, 10.009, 21.636], [1.762, 6.511, 21.636], [7.253, 3.004, 19.407], [7.174, 6.478, 19.497], [4.152, 1.266, 23.649], [4.482, 8.216, 18.312], [3.01, 6.511, 23.224], [3.199, 6.417, 17.824], [4.619, 1.093, 18.246], [1.938, 6.474, 19.511], [5.745, 8.216, 20.025], [0.555, 4.792, 20.006], [1.793, 0.046, 15.096], [0.349, 4.766, 22.122], [8.881, 3.115, 17.999], [1.715, 8.264, 23.593], [10.304, 4.2, 15.59], [0.498, 8.304, 20.01], [8.262, 10.011, 23.225], [6.964, 1.266, 23.604], [9.757, 8.163, 18.366], [1.101, 3.48, 17.843], [4.155, 4.758, 23.644], [0.348, 8.266, 22.118], [5.596, 8.263, 22.124], [3.232, 10.085, 17.727], [3.1, 4.81, 19.748], [5.806, 4.759, 19.976], [8.506, 9.698, 17.749], [3.789, 2.974, 18.197], [3.032, 8.271, 19.68], [2.931, 6.327, 15.966], [2.127, 9.495, 16.412], [0.606, 2.786, 16.313], [5.731, 9.778, 18.068], [7.752, 1.925, 15.655], [3.066, 8.079, 15.982], [4.727, 4.565, 14.25], [7.765, 9.524, 14.052], [5.747, 6.659, 18.039], [7.455, 2.738, 14.124], [6.234, 2.743, 16.374], [10.455, 1.251, 16.559], [6.555, 1.656, 13.174], [6.648, 1.657, 17.828], [5.767, 10.42, 15.317], [1.456, 2.684, 14.62], [8.997, 9.792, 12.464], [5.796, 1.258, 20.035], [3.146, 1.124, 19.713]]}, "structure_after_r2SCAN": {"cell_angstrom": [10.5, 10.5, 29.0], "elements": "O Si Si O O Si Si O O Si O O O O O O Si Si O O O O O Si O O O O O Si O O Si Si Si O O O O O Si O Si O O Si O Si O O O O O O Si Si Si O Si O Si O O O O O Si Si Si O O O O O Hf O O O O O Hf O Hf O Hf O O O O Hf O O O O O Hf O Hf Hf O Hf O O Hf Hf O O O O Hf O O Hf O O Hf Hf O Hf Hf O Hf Hf O O O Hf O O O O Hf O Hf O O Hf Hf O O O O O O Al Al Al O O O Al Hg O Al Al O O O Hg O O O O", "tags": "1000100101101101111100110000111110100111001011001001100111001011001001112222122121212212112222211222212112121122122112121111112121122112221111111111111111111111111", "positions_angstrom": [[3.796, 3.427, 12.897], [0.858, 0.258, 6.738], [0.683, 7.931, 6.39], [0.767, 7.976, 8.02], [4.661, 5.926, 13.243], [5.648, 7.048, 6.644], [1.409, 3.101, 6.803], [2.511, 6.876, 12.099], [6.904, 7.275, 5.592], [3.483, 2.109, 12.063], [2.956, 1.012, 13.154], [8.52, 2.298, 8.265], [4.635, 1.415, 11.149], [6.412, 10.013, 11.916], [2.857, 6.079, 8.109], [4.332, 1.421, 15.984], [1.304, 7.682, 11.398], [6.145, 1.079, 11.592], [7.644, 7.716, 11.094], [1.966, 8.439, 10.11], [10.346, 3.455, 6.544], [1.143, 9.414, 5.856], [1.391, 5.442, 14.7], [10.357, 9.965, 11.939], [4.306, 6.373, 5.988], [8.108, 4.556, 7.044], [7.948, 8.412, 7.676], [8.141, 2.042, 5.792], [0.396, 0.848, 12.653], [7.92, 2.78, 9.683], [10.365, 7.021, 10.895], [3.862, 3.801, 9.243], [4.128, 6.679, 11.948], [8.178, 8.204, 6.056], [6.329, 8.643, 11.077], [1.36, 10.481, 8.26], [1.685, 6.778, 5.862], [1.94, 4.853, 10.194], [6.191, 9.296, 9.616], [0.886, 8.815, 12.476], [8.206, 0.493, 6.346], [6.148, 6.028, 7.792], [9.237, 4.013, 12.034], [6.993, 0.261, 7.44], [0.222, 4.212, 12.688], [1.494, 1.017, 13.837], [1.627, 2.932, 8.39], [8.802, 3.104, 6.869], [10.359, 9.836, 10.267], [5.395, 8.51, 7.374], [6.852, 3.969, 9.295], [9.188, 3.294, 10.579], [4.357, 6.087, 10.44], [9.749, 0.4, 6.86], [2.838, 5.842, 6.515], [2.354, 3.321, 9.741], [8.787, 6.607, 10.741], [8.546, 5.463, 11.854], [6.639, 9.308, 8.109], [1.596, 1.596, 6.17], [0.522, 4.187, 14.27], [2.412, 4.269, 6.23], [5.028, 8.024, 11.788], [7.178, 1.597, 10.471], [9.667, 7.594, 5.866], [8.064, 9.692, 5.351], [3.343, 5.348, 9.461], [0.899, 9.18, 9.111], [7.376, 5.182, 8.361], [8.444, 6.052, 9.247], [8.462, 3.176, 13.112], [2.284, 2.297, 10.96], [3.783, 6.231, 21.612], [3.453, 7.981, 23.423], [2.305, 9.731, 22.997], [6.262, 4.481, 23.377], [7.734, 4.52, 19.597], [8.706, 7.984, 23.42], [6.305, 9.735, 21.418], [7.722, 0.869, 19.408], [-0.359, 0.981, 21.891], [7.973, 6.21, 17.737], [4.898, 4.48, 21.899], [7.669, 7.953, 19.588], [2.308, 2.731, 22.995], [1.01, 4.487, 23.373], [3.761, 4.875, 15.746], [6.311, 6.225, 21.416], [5.73, 3.653, 17.522], [6.544, 9.647, 19.266], [3.781, 2.731, 21.604], [3.779, 9.734, 21.613], [9.032, 6.235, 21.608], [1.008, 0.981, 23.363], [8.705, 4.487, 23.424], [1.182, 9.744, 19.243], [0.279, 9.009, 17.399], [7.561, 6.232, 23.0], [4.896, 0.984, 21.902], [8.703, 0.977, 23.419], [7.559, 2.732, 23.006], [5.917, 3.643, 14.795], [1.055, 2.735, 21.411], [1.503, 2.733, 19.33], [3.977, 4.57, 17.983], [6.311, 2.732, 21.419], [-0.016, 0.938, 19.656], [9.031, 2.735, 21.615], [-0.035, 6.237, 17.819], [8.233, 0.922, 17.208], [9.025, 9.732, 21.602], [6.264, 7.981, 23.369], [9.226, 4.571, 18.153], [1.055, 9.728, 21.41], [1.06, 6.231, 21.411], [6.638, 2.785, 19.246], [6.544, 6.208, 19.293], [3.45, 0.986, 23.423], [3.856, 7.938, 18.047], [2.307, 6.23, 22.998], [2.576, 6.114, 17.621], [4.02, 0.85, 18.039], [1.31, 6.19, 19.309], [5.116, 7.994, 19.78], [-0.069, 4.508, 19.789], [1.498, -0.086, 14.974], [-0.354, 4.486, 21.896], [8.294, 2.828, 17.867], [1.012, 7.983, 23.368], [9.862, 3.964, 15.401], [-0.149, 8.048, 19.766], [7.559, 9.731, 22.999], [6.262, 0.986, 23.378], [9.142, 7.866, 18.123], [0.489, 3.231, 17.668], [3.452, 4.477, 23.418], [-0.355, 7.985, 21.892], [4.894, 7.983, 21.899], [2.608, 9.894, 17.593], [2.495, 4.533, 19.548], [5.17, 4.478, 19.758], [7.925, 9.441, 17.565], [3.141, 2.687, 17.947], [2.396, 7.994, 19.427], [2.523, 6.144, 15.798], [1.62, 9.266, 16.231], [0.117, 2.534, 16.124], [5.107, 9.495, 17.766], [7.354, 1.716, 15.511], [2.723, 7.905, 15.913], [4.483, 4.453, 14.148], [7.592, 9.636, 14.052], [5.118, 6.375, 17.845], [7.176, 2.685, 14.04], [5.813, 2.484, 16.203], [9.945, 1.0, 16.334], [6.269, 1.633, 13.067], [6.142, 1.303, 17.648], [5.183, 10.243, 14.932], [1.19, 2.547, 14.595], [8.9, 9.678, 12.488], [5.117, 0.981, 19.795], [2.444, 0.891, 19.564]]}, "run_times": ["melt and quench of 2 cells with the learned potential PET-MAD, 64 runs (163 atoms): 2,232 to 5,127 s each on 4 vCPUs (AMD EPYC, Intel Xeon).", "r²SCAN relaxation, 123 runs (163 atoms): 96 to 1,731 s each on 16 vCPUs (AMD EPYC, Intel Xeon).", "HSE06 single point, 3 runs (163 atoms): 412 to 767 s each on 16 vCPUs (AMD EPYC, Intel Xeon)."]}